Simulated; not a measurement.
{"formula": "Mg6PtIn3", "space_group": "Pnnm", "property": "electric field gradients and quadrupole couplings", "method": {"name": "r²SCAN", "program": "dft", "known_error": "These runs use's own PAW data, which differ from the ground state's."}, "notes": ["The gradients are for atoms at rest. Vzz is the tensor's principal value of largest size. A coupling is the size of eQVzz/h, for the isotope's tabulated quadrupole moment Q (Stone, IAEA, INDC(NDS)-0833, 2021). A site's number counts its element's sites in the structure's order.", "Spin–orbit coupling is left out, which can move the gradients at and beside Pt and In. In our tests it moved some heavy elements' by next to nothing, and Bi's in Bi₂Se₃ by over half.", "We haven't compared a gradient at Pt with measurement, so the known error doesn't cover it."], "caution": "Some of these results are doubtful; see the notes after them.", "values": {"sites": {"Mg1": {"Vzz_1e21_V_per_m2": -1.34, "asymmetry": 0.22, "isotope": "25Mg", "quadrupole_coupling_size_MHz": 6.43, "highest_NQR_line_MHz": 1.91}, "Mg2": {"Vzz_1e21_V_per_m2": -1.56, "asymmetry": 0.23, "isotope": "25Mg", "quadrupole_coupling_size_MHz": 7.5, "highest_NQR_line_MHz": 2.23}, "Mg3": {"Vzz_1e21_V_per_m2": 1.87, "asymmetry": 0.83, "isotope": "25Mg", "quadrupole_coupling_size_MHz": 9.02, "highest_NQR_line_MHz": 2.45}, "Pt": {"Vzz_1e21_V_per_m2": 11.3, "asymmetry": 0.25, "Vzz_axis": "at 48° to its shortest bond (to Mg)"}, "In1": {"Vzz_1e21_V_per_m2": -8.98, "asymmetry": 0.34, "isotope": "115In", "quadrupole_coupling_size_MHz": 168, "highest_NQR_line_MHz": 27.7}, "In2": {"Vzz_1e21_V_per_m2": 8.52, "asymmetry": 0.08, "isotope": "115In", "quadrupole_coupling_size_MHz": 159, "highest_NQR_line_MHz": 26.5}}}, "structure": {"cell": {"a": 8.574, "b": 11.224, "c": 4.578}, "sites": [["Mg", "4g", 0.0269, 0.2347, 0], ["Mg", "4g", 0.2824, 0.8856, 0], ["Mg", "4g", 0.352, 0.5638, 0], ["Pt", "2a", 0, 0, 0], ["In", "2c", 0, 0.5, 0], ["In", "4g", 0.3515, 0.1697, 0]], "relaxed_in": "r²SCAN", "starting_structure": "a calculated one from the Alexandria database"}, "ground_state": {"method": "r²SCAN", "program": "dft", "energy_above_hull_meV_per_atom": 60, "magnetic_order": "none"}, "notes_on_the_results": {"notes": ["By Löwdin's projections in the DFT code, Pt's d orbitals hold 9.50 electrons, and dxy + dx²−y² − (dxz + dyz)/2 − dz² is +0.04, with z along the axis of Vzz. These counts move charge from anions to cations, so they compare only between sites with like neighbours, and to about 0.03 electron. A positive imbalance makes Vzz more positive, but uneven p orbitals, which aren't counted, often outweigh it.", "The gradient at Pt is what is left of large parts that cancel.", "At Mg1, Mg2, Mg3, In1 and In2, a coarser mesh of k-points may change the gradient by up to a quarter, or by 0.04 × 10²¹ V/m² where it is small.", "Where the asymmetry is near 1, Vzz's sign and axis say little."]}, "run_times": {"this_property": ["r²SCAN single point with electric field gradients (20 atoms, 400 k-points): 4.4 min on 4 vCPUs (Intel Xeon).", "r²SCAN single point with electric field gradients on a coarser k-mesh as a check (20 atoms, 192 k-points): 30 s on 4 vCPUs (AMD EPYC).", "r²SCAN single point (20 atoms, 192 k-points): 16 s on 16 vCPUs (AMD EPYC).", "Together these used 24 vCPU-minutes."]}}